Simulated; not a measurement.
{"formula": "Na3DyTm2Te6", "space_group": "C2/m", "property": "effective masses", "method": {"name": "r²SCAN+rVV10 without spin–orbit coupling or phonons, as the bare bands' conductivity masses, averaged over each edge's carriers at 300 K", "program": "Our DFT code and BoltzTraP2 26.3.1", "known_error": "We have no test with 4f electrons in the core, and in our tests against HSE06 with spin–orbit coupling, r²SCAN's mean masses were 8% off for the electrons of 12 semiconductors and 13% off for the holes of nine, which were mostly too light."}, "notes": ["A carrier's mass is the harmonic mean over directions.", "The distance to the next band is the least at one k-point, among the states within 0.1 eV of the edge.", "Spin–orbit coupling on its heavy atoms can change the masses markedly.", "Real 4f levels, which are left out, can lie within the gap, and then take the place of a band edge.", "Spin–orbit coupling splits a degenerate valence top, and can make the holes' density-of-states mass lighter.", "Coordinates of k are in the reciprocal axes of the conventional cell.", "The remaining notes are on the crystal's structure and ground state.", "Dy and Tm are calculated as trivalent, with their 4f electrons held in the core, so those moments and levels are left out. Their PAW files are pslibrary's, regenerated with an added f projector that was set by agreement with VASP.", "Tm's empty 4f level may really lie below the conduction band, and narrow the gap.", "The gap in r²SCAN+rVV10 is typically 20 to 30% too narrow, by our tests.", "With spin–orbit coupling a gap in r²SCAN+rVV10 is usually too narrow, so it needn't be nearer the real one than the gap without.", "The ground state's values with spin–orbit coupling are our DFT code's without it, plus the changes that VASP finds in r²SCAN, since our DFT code can't add it with our PAW files that hold 4f electrons in the core."], "caution": "The crystal's structure or ground state is in some doubt; see the notes after the results.", "structure": {"cell": {"a": 7.545, "b": 13.067, "c": 7.836, "beta": 108.72}, "sites": [["Na", "2a", 0, 0, 0], ["Na", "4g", 0, 0.3345, 0], ["Dy", "2d", 0, 0.5, 0.5], ["Tm", "4h", 0, 0.1668, 0.5], ["Te", "4i", 0.2413, 0, 0.733], ["Te", "8j", 0.2459, 0.3319, 0.7331]], "relaxed_in": "r²SCAN+rVV10", "starting_structure": "a calculated one from the Alexandria database"}, "values": {"electron_mass_mₑ": 0.45, "electron_masses_by_direction_mₑ": {"along a": 0.39, "along b": 0.39, "normal to the ab plane": 0.64}, "electron_density_of_states_mass_mₑ": 1.3, "effective_density_of_conduction_states_at_300_K_per_cm3": 3.7e+19, "conduction_bottom_at": "zone-boundary point k = (0, 1, 0)", "distance_to_the_next_conduction_band_eV": 0.31, "hole_mass_mₑ": 0.5, "hole_masses_by_direction_mₑ": {"along b": 0.36, "along a": 0.36, "normal to the ab plane": 2.5}, "hole_density_of_states_mass_mₑ": 1.1, "effective_density_of_valence_states_at_300_K_per_cm3": 2.7e+19, "valence_top_at": "Γ", "distance_to_the_next_valence_band_eV": 0.0}, "ground_state": {"method": "r²SCAN+rVV10", "program": "our DFT code", "energy_above_hull_meV_per_atom": 0, "magnetic_order_without_4f_moments": "none"}, "notes_on_the_results": {"notes": ["Two bands meet at the valence top, to within 5 meV.", "The remaining notes are on the crystal's structure and ground state.", "The ground state's band edges weren't searched for again with spin–orbit coupling, so its gap with that may be too wide."]}, "run_times": {"this_property": ["Our DFT code, r²SCAN+rVV10 single point with band energies, 6 runs (12 atoms, 3×3×3 k-mesh): from 6 s (bands at 53 k-points) to 33 s (bands at 320 k-points) on 16 vCPUs (Intel Xeon), summing to 2.1 min.", "BoltzTraP2, band interpolation and Boltzmann transport (12 atoms, 6 bands, 765 irreducible k-points): 30 s on 4 vCPUs (AMD EPYC).", "Together these used 36 vCPU-minutes."]}}